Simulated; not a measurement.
{"formula": "ScHf2Zr5", "space_group": "I4/mmm", "property": "optical response and colour of a metal", "method": {"name": "r²SCAN", "program": "dft", "known_error": "In our tests on 21 metals, its reflectance near 633 nm missed the measured one by 4 percentage points in the median, but by 19 to 28 in copper, TiN and AuAl₂, and in an earlier test by 38 in VN."}, "notes": ["The spectrum is that of independent particles, without local fields or spin–orbit coupling. The free electrons' damping isn't calculated, but taken as 0.1 eV. The transitions between bands are smeared by 0.1 eV, and their lifetimes, which would smooth peaks and dips, are left out.", "A reflectance is a flat surface's at normal incidence, and the colour is that of its mirror reflection in daylight. They and ε are means over polarisations. The film is free-standing and has that mean ε, and the sunlight is AM1.5G. The sphere is far smaller than the wavelength, and a value for a range is a mean over photon energy.", "The lowest plasmon is taken as the first energy at which ε₁ rises through zero with an ε₂ under 2, or under 5 if that zero is sharp. The strongest peak of energy loss can lie far higher. Over 8 eV ε₁ often grazes zero, so the plasmon can be many eV wide, and another zero could have counted. Its energy hasn't been tested against measurement."], "structure": {"cell": {"a": 6.412, "c": 8.998}, "sites": [["Sc", "2a", 0, 0, 0], ["Hf", "4c", 0, 0.5, 0], ["Zr", "2b", 0, 0, 0.5], ["Zr", "8f", 0.25, 0.25, 0.25]], "relaxed_in": "r²SCAN", "starting_structure": "a calculated one from the Alexandria database"}, "values": {"unscreened_plasma_energy_of_free_electrons_eV": 5.1, "least_unscreened_plasma_energy_over_polarisations_eV": 5.0, "polarisation_of_plasmon_and_onset": "none, as they are those of the mean ε", "lowest_plasmon_eV": 8.07, "interband_onset_eV": null, "reflectance_percent": {"450 nm": 49, "550 nm": 55, "633 nm": 59, "650 nm": 60}, "permittivity_at_633_nm": {"ε1": -5.7, "ε2": 17}, "interband_ε2": {"0.5 eV": 50, "0.75 eV": 40, "1 eV": 38, "1.25 eV": 29, "1.5 eV": 23, "2 eV": 16, "3 eV": 15, "5 eV": 7.1}, "plasmonic_quality_−ε1/ε2_at_633_nm": 0.34, "colour_CIELAB": {"L*": 79, "a*": 2, "b*": 6, "C*": 6}, "sunlight_absorbed_by_an_opaque_piece_percent": 37, "daylight_through_a_10_nm_film_percent": 28, "width_of_hyperbolic_range_eV": 0.0, "absorption_of_a_small_sphere_in_water_um2_per_um3": {"400 to 700 nm": 17, "700 to 1350 nm": 5.0}, "mean_interband_ε2_from_800_to_2500_nm": 35}, "ground_state": {"method": "r²SCAN", "program": "dft", "energy_above_hull_meV_per_atom": 106, "magnetic_order": "none"}, "notes_on_the_results": {"notes": ["The free electrons' plasma energy is 5.10 eV (5.1 across c and 5.0 along c). With the transitions between bands, the lowest plasmon lies at 8.07 eV, where the mean ε₁ rises through zero and ε₂, with the free electrons' part, is 1.9.", "The mean ε₂ of the transitions between bands is already over 1 at 0.3 eV, the lowest energy that is looked at, so no onset is given. A clear window, in which it stays under 1 just above the plasmon, is looked for only where the plasmon lies under 5 eV.", "The absorption of a small sphere of it in water has no strong, clear peak between 0.5 and 5 eV, but rises to 69 μm² per μm³ by 5 eV. The sphere's plasmon needs ε₁ near −3.5 and a small ε₂."]}, "run_times": {"this_property": ["r²SCAN single point with independent-particle optics (8 atoms, 7×7×7 k-mesh, 158 bands, k·p interpolation between the k-points): 69 s on 4 vCPUs (AMD EPYC)."]}}